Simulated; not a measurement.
{"formula": "Rb4Ca3Cl10", "space_group": "I4/mmm", "property": "orbital make-up of the electronic states", "method": {"name": "r²SCAN+rVV10, with Löwdin's projections of the states", "program": "our DFT code", "known_error": "In our tests on 61 crystals, our DFT code and VASP agreed within 0.05 eV on a centre and 1 point on a share nine times in ten, but another choice of orbitals often changes a share by 10 to 60% of itself, and typically moves a centre by 0.1 eV, or by 0.3 for an early metal's d and 0.7 for a metal's p."}, "notes": ["Our DFT code projects the states on free atoms' orbitals, made orthogonal by Löwdin's method, and our own script averages over energy, so counts and shares are approximate.", "A shell's centre is the mean energy of the middle 80% of its filled states, over all its element's atoms, and its marks are the means around their 10% and 90% points. Its count includes its share of the bonds, so a formally empty shell has one too.", "Energies are from the valence-band top, and states are counted down to −17 eV. A shell may have gaps between its marks, so its centre is a mean and needn't be a level. Weight in a distant band can pull a mark far out, and the centre too.", "The shares of the highest filled and the lowest empty state are means over any states that are degenerate with them. Those within 0.3 eV can differ, since a flatter band nearby can outweigh that state.", "The empty d shell of Ca is projected on for the shares, and not for the counts.", "The d shell of Ca is wide enough to take in part of the neighbours' states, so its weight in the filled states can be too high.", "These states are calculated without spin–orbit coupling, which would split Rb 4p.", "The remaining notes are on the crystal's structure and ground state.", "The gap of a halide in r²SCAN+rVV10 is typically 25 to 35% too narrow, by our tests."], "caution": "Some of these results are doubtful; see the notes after them.", "structure": {"cell": {"a": 5.316, "c": 37.478}, "sites": [["Rb", "4e", 0, 0, 0.2992], ["Rb", "4e", 0, 0, 0.4307], ["Ca", "2a", 0, 0, 0], ["Ca", "4e", 0, 0, 0.1432], ["Cl", "4c", 0, 0.5, 0], ["Cl", "4e", 0, 0, 0.0712], ["Cl", "4e", 0, 0, 0.2142], ["Cl", "8g", 0, 0.5, 0.1398]], "relaxed_in": "r²SCAN+rVV10", "starting_structure": "a calculated one from the Alexandria database"}, "values": {"filled_shells": {"Rb 4p": {"electrons_per_atom": 6.0, "centre_eV": -8.69, "lower_mark_eV": -8.8, "upper_mark_eV": -8.5}, "Cl 3p": {"electrons_per_atom": 5.8, "centre_eV": -1.01, "lower_mark_eV": -1.9, "upper_mark_eV": -0.3}}, "shares_within_0.3_eV_of_the_valence_band_top_percent": {"Cl 3p": 99, "Ca 3d": 1, "the rest": 1}, "shares_within_0.3_eV_of_the_conduction_band_bottom_percent": {"Cl 3p": 2, "Ca 3d": 1, "the rest": 98}, "shares_of_the_highest_filled_state_percent": {"Cl 3p": 100}, "shares_of_the_lowest_empty_state_percent": {"the rest": 100}}, "ground_state": {"method": "r²SCAN+rVV10", "program": "our DFT code", "energy_above_hull_meV_per_atom": 21, "magnetic_order": "none"}, "notes_on_the_results": {"notes": ["The highest energy at which Rb 4p holds most of the states is −8.52 eV, and the next band begins 5.75 eV above that.", "The rest of the states lies in shells that aren't named, such as most elements' outer s, or in no orbital, as between the atoms. At the conduction-band bottom it is so large that the named shells are a poor description. Most metals' empty p shells aren't projected on, so their neighbours' counts and shares take in part of that weight."]}, "run_times": {"this_property": ["Our DFT code, r²SCAN+rVV10 single point with density of states, 2 runs (17 atoms, 5×5×5 k-mesh, 11×11×11 k-mesh for the density of states): 33 to 39 s each on 16 vCPUs (AMD EPYC).", "Of these, the runs added for the analysis of the shells (methods run: r²SCAN+rVV10) used 8.8 vCPU-minutes.", "Of these, the runs added for the analysis of the band edges (methods run: r²SCAN+rVV10) used 10 vCPU-minutes.", "A calculation may also rest on runs that weren't added for it."]}}